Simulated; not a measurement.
{"formula": "Ti4Al2CN", "space_group": "P-3m1", "property": "Bader charges", "method": {"name": "r²SCAN, with Bader's analysis of the density", "program": "our DFT code", "known_error": "In our tests on over 100 crystals, our DFT code's and VASP's mean charges of an element differed by 0.01 e in the median, and by about 0.3 e at most, in perchlorates, where our DFT code's match a calculation with all the electrons."}, "notes": ["Sites are numbered by element in the order of the structure's list, and are given only where an element's atoms differ by 0.05 e or more.", "A Bader charge is not an oxidation state: in a salt it's usually smaller, and in an alloy it also counts how the atoms share the space.", "Our own script averages the atoms' charges, and gives any maximum of the density on a bond between two like atoms of a non-metal or metalloid to those atoms.", "Electrons between the atoms, as in an electride, count as an atom's unless the density has a maximum there."], "values": {"mean_charges_e": {"Ti": 1.41, "Al": -0.84, "C": -2.04, "N": -1.9}, "charges_of_unlike_sites_e": {"Ti1": 1.44, "Ti2": 1.38}, "mean_basin_volumes_Å3": {"Ti": 10.1, "Al": 21.6, "C": 12.6, "N": 11.4}}, "structure": {"cell": {"a": 3.018, "c": 13.642}, "sites": [["Ti", "2d", "1/3", "2/3", 0.0851], ["Ti", "2d", "1/3", "2/3", 0.4159], ["Al", "2d", "1/3", "2/3", 0.748], ["C", "1a", 0, 0, 0], ["N", "1b", 0, 0, 0.5]], "relaxed_in": "r²SCAN", "starting_structure": "a calculated one from the Materials Project"}, "ground_state": {"method": "r²SCAN", "program": "our DFT code", "energy_above_hull_meV_per_atom": 4, "magnetic_order": "none"}, "run_times": {"this_property": ["Our DFT code, r²SCAN single point with Bader charges (8 atoms, 972 k-points): 15 s on 4 vCPUs (AMD EPYC)."]}}